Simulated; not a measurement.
{"formula": "C8H24Cu5N34", "space_group": "P-1", "property": "relaxed structure and formation energy", "method": {"name": "r²SCAN+rVV10", "program": "dft", "known_error": "On molecular and organic crystals with hydrogen in our tests, none with a Hubbard U, it put 14 formation energies 0.1 eV per atom below their measured enthalpies, and made volumes 5% too small, on average. Its competing phases and elements may have used any of our builds. Put on one zero, their energies agreed within 0.13 meV per atom in nine of ten, but about one magnetic run in fifty ended in another state."}, "notes": ["The hull is built from a list of measured and predicted phases of these elements, in the same method. Most of those were relaxed by a learned potential and then loosely by DFT, which in a few left the potential's cell as it was.", "In our tests the cohesive energies of 22 transition metals missed by 0.4 eV per atom on average, and a compound carries its elements' errors in proportion.", "The formation energy leaves out zero-point energy, which matters with so much hydrogen, and in our tests those of compounds rich in N–H bonds lay 0.06 to 0.19 eV per atom below their measured enthalpies.", "An organic compound can lie far above the hull and still keep, since its bonds change only over high barriers.", "The groups are judged by their atoms' distances, and leave out bonds to metals.", "A label such as Cu1 counts that element's sites, in the structure's order.", "The formation energy is relative to fcc Cu, graphite, N₂ molecules and H₂ molecules.", "Our list of phases has no other structure of this formula, so none was compared.", "r²SCAN makes azides too stable beside N₂. In our tests without dispersion, 11 metal azides all came out below their measured formation enthalpies (Gray and Waddington, 1956, Proc. R. Soc. Lond. A 235, 106), by 0.5 to 1.1 eV for each N₃ group. So an azide can seem stable though the real one would release energy by giving off N₂.", "Its gap is called direct or indirect in the zone of the magnetic cell, which is twice as large as the crystal's primitive cell and folds its bands.", "Without a U, the gap in r²SCAN+rVV10 of a compound with moments on an open d shell can be several times too narrow.", "r²SCAN+rVV10 can choose the wrong magnetic order, or give one to a crystal that really has none."], "caution": "Some of these results are doubtful; see the notes after them.", "values": {"formation_energy_eV_per_atom": 0.182, "energy_above_hull_meV_per_atom": 376, "cohesive_energy_eV_per_atom": 4.06, "band_gap_eV": 0.94, "gap_is_direct": true, "least_direct_gap_eV": 0.94, "density_g_per_cm3": 2.14, "volume_Å3_per_atom": 10.0, "magnetic_order": "antiferromagnetic", "kind_of_order_is_decided_in_this_method": false, "net_moment_μB_per_formula_unit": 0.0, "covalent_groups_of_non_metals_per_formula_unit": {"C4H12N2": 2, "N3": 10}, "dimensions_of_bonding": 2, "is_polar": false, "nearest_neighbours_Å": {"N–H": 1.02, "C–H": 1.09, "N–N": 1.14, "C–N": 1.47, "Cu–N": 1.94}, "neighbours": {"Cu1": "6 N (2 at 1.95, 2 at 1.99 and 2 at 2.69 Å) [CuN₄ square, angles 81 to 99°; 4 more N at 2.88 to 2.90 Å]", "Cu2": "5 N (4 at 1.97 to 2.05 and 1 at 2.35 Å) [CuN₅ square pyramid; 1 more N at 2.81 Å]", "Cu3": "10 N (4 at 1.94 to 2.03 and 6 at 2.46 to 2.85 Å) [1 more N at 3.04 Å]", "C1 and C2": "2 H at 1.09 Å (108° apart), 1 N at 1.48 Å and 1 C at 1.51 Å (N–C–C 108 to 110°)", "C3 and C4": "3 H at 1.09 to 1.10 Å and 1 N at 1.47 to 1.48 Å", "N1": "2 H at 1.02 Å (106° apart), 1 C at 1.48 Å and 1 Cu at 2.00 Å (C–N–Cu 111°)", "N2 and N5": "1 N at 1.20 to 1.21 Å and 2 Cu at 1.95 to 2.03 Å", "N3, N6, N12, N13 and N14": "2 N at 1.14 to 1.21 Å (175 to 177° apart)", "N4, N7 and N9": "1 N at 1.14 to 1.15 Å", "N8": "1 N at 1.16 Å and 1 Cu at 2.69 Å (N–N–Cu 92°)", "N10 and N16": "1 N at 1.18 to 1.19 Å and 2 Cu (1 at 1.97 to 2.00 and 1 at 2.46 to 2.75 Å)", "N11": "3 C (1 at 1.47 and 2 at 1.48 Å) and 1 Cu at 2.05 Å", "N15": "1 N at 1.17 Å and 1 Cu at 1.97 Å (N–N–Cu 134°)", "N17": "1 N at 1.20 Å and 2 Cu at 1.94 and 2.35 Å", "H1": "1 N at 1.02 Å, facing 1 N at 2.33 Å (N–H···N 158°)", "H2, H4, H5, H6, H7, H8, H9, H10, H11 and H12": "1 C at 1.09 to 1.10 Å", "H3": "1 N at 1.02 Å, facing 1 N at 2.18 Å (N–H···N 154°)"}, "shortest_distances_of_other_pairs_Å": {"Cu–Cu": 3.04}, "lowest_mixture_of_other_formulas": [{"formula": "C3H6N6", "space_group": "P2_1/c", "share_of_atoms": 0.563, "formation_energy_eV_per_atom": -0.23}, {"formula": "N2", "space_group": "P4_2/mnm", "share_of_atoms": 0.216, "formation_energy_eV_per_atom": -0.047, "structure_is_from": "the Materials Project"}, {"formula": "NH3", "space_group": "P2_13", "share_of_atoms": 0.15, "formation_energy_eV_per_atom": -0.365, "structure_is_from": "the Materials Project"}, {"formula": "Cu", "share_of_atoms": 0.07}], "energy_above_that_mixture_meV_per_atom": 376}, "structure": {"cell": {"a": 7.543, "b": 9.247, "c": 11.048, "alpha": 112.08, "beta": 91.33, "gamma": 94.96}, "sites": [["Cu", "1a", 0, 0, 0], ["Cu", "2i", 0.3098, 0.6344, 0.1797], ["Cu", "2i", 0.3595, 0.9031, 0.0543], ["C", "2i", -0.0071, 0.6828, 0.3237], ["C", "2i", 0.1506, 0.751, 0.4212], ["C", "2i", 0.2798, 0.5021, 0.3742], ["C", "2i", 0.4677, 0.746, 0.4534], ["N", "2i", 0.0524, 0.6717, 0.194], ["N", "2i", 0.139, 0.9844, 0.149], ["N", "2i", 0.1524, 0.074, 0.2624], ["N", "2i", 0.1675, 0.1534, 0.371], ["N", "2i", 0.1947, 0.8906, 0.9044], ["N", "2i", 0.1904, 0.7807, 0.802], ["N", "2i", 0.1944, 0.6767, 0.7045], ["N", "2i", 0.1895, 0.277, 0.0438], ["N", "2i", 0.2414, 0.0609, 0.7137], ["N", "2i", 0.2713, 0.5868, 0.9886], ["N", "2i", 0.3057, 0.6617, 0.3725], ["N", "2i", 0.3227, 0.2267, 0.0528], ["N", "2i", 0.3682, 0.5154, 0.9109], ["N", "2i", 0.3877, 0.0886, 0.7536], ["N", "2i", 0.4555, 0.4462, 0.8267], ["N", "2i", 0.4535, 0.1706, 0.0688], ["N", "2i", 0.4568, 0.8816, 0.2104], ["H", "2i", 0.0225, 0.4153, 0.8798], ["H", "2i", 0.0562, 0.4343, 0.6829], ["H", "2i", 0.038, 0.7729, 0.1791], ["H", "2i", 0.1154, 0.2427, 0.6473], ["H", "2i", 0.1204, 0.7515, 0.5175], ["H", "2i", 0.1897, 0.8723, 0.4322], ["H", "2i", 0.1625, 0.4361, 0.3127], ["H", "2i", 0.2632, 0.509, 0.4743], ["H", "2i", 0.3965, 0.4417, 0.3363], ["H", "2i", 0.4181, 0.3176, 0.5848], ["H", "2i", 0.4535, 0.7556, 0.5546], ["H", "2i", 0.4888, 0.8632, 0.4518]], "relaxed_in": "r²SCAN+rVV10", "before_relaxation": {"source": "a measured one from the Crystallography Open Database", "space_group": "P-1", "cell": {"a": 7.674, "b": 9.48, "c": 11.38, "alpha": 113.68, "beta": 92.07, "gamma": 93.78}, "sites": [["Cu", "1a", 0, 0, 0], ["Cu", "2i", 0.3107, 0.6326, 0.1793], ["Cu", "2i", 0.3574, 0.9026, 0.0541], ["C", "2i", 0.0016, 0.685, 0.3189], ["C", "2i", 0.1515, 0.7454, 0.4151], ["C", "2i", 0.2929, 0.5074, 0.3717], ["C", "2i", 0.4624, 0.7518, 0.4487], ["N", "2i", 0.0588, 0.6752, 0.1944], ["N", "2i", 0.1433, 0.9921, 0.1462], ["N", "2i", 0.1512, 0.0756, 0.2599], ["N", "2i", 0.1608, 0.1493, 0.3665], ["N", "2i", 0.1879, 0.8808, 0.907], ["N", "2i", 0.1892, 0.7775, 0.8029], ["N", "2i", 0.1952, 0.6787, 0.705], ["N", "2i", 0.2011, 0.2846, 0.0464], ["N", "2i", 0.2487, 0.0646, 0.7198], ["N", "2i", 0.2739, 0.5834, 0.9903], ["N", "2i", 0.3082, 0.6605, 0.3672], ["N", "2i", 0.3269, 0.2285, 0.0519], ["N", "2i", 0.3674, 0.5133, 0.9127], ["N", "2i", 0.3931, 0.091, 0.7584], ["N", "2i", 0.4524, 0.4455, 0.8289], ["N", "2i", 0.4544, 0.1675, 0.0639], ["N", "2i", 0.4535, 0.8798, 0.2061], ["H", "2i", 0.0072, 0.4009, 0.8696], ["H", "2i", 0.0426, 0.4165, 0.6883], ["H", "2i", 0.0443, 0.7648, 0.1869], ["H", "2i", 0.0918, 0.2469, 0.6549], ["H", "2i", 0.1205, 0.7355, 0.4935], ["H", "2i", 0.179, 0.8543, 0.4353], ["H", "2i", 0.1924, 0.4468, 0.3182], ["H", "2i", 0.28, 0.5192, 0.4587], ["H", "2i", 0.3963, 0.4562, 0.3412], ["H", "2i", 0.4346, 0.2999, 0.5825], ["H", "2i", 0.4498, 0.763, 0.5355], ["H", "2i", 0.4731, 0.8521, 0.4463]]}}, "measured": ["Measured at an unlisted temperature: a = 7.674 Å, b = 9.480 Å, c = 11.380 Å, α = 113.68°, β = 92.07° and γ = 93.78° (Mukherjee et al., Dalton transactions, 2012; COD 7017665). The relaxed volume is 5.9% smaller. In the measured cell, the relaxed fractional coordinates put every atom but H within 0.12 Å of its measured place, and every H within 0.27 Å. A measured place of H is often rough, above all where it was found with X-rays, which hardly see H and put it too near the atom that it is bonded to."], "notes_on_the_results": {"notes": ["DFT reaches this structure both by itself and after a learned potential has taken the relaxation's first steps. No distortion of lower symmetry was looked for, except any that an order of spins or orbitals brings, so the crystal may be unstable against one.", "Its volume ends 6% smaller than in the measured structure from which it began. The calculation leaves out thermal and zero-point expansion.", "Through its 6 N, Cu1 shares edges with 2 Cu. Through its 5 N, Cu2 shares an edge with 1 Cu. Through its 10 N, Cu3 shares edges with 3 Cu. That count leaves out C.", "The strongest bonds, judged by their lengths, form layers, and the shortest contact between those is H–H at 2.34 Å. Between atoms other than H it is C–N at 3.19 Å.", "The magnetic order is undecided, since the lowest states are too close to rank with confidence.", "The gap depends on the order: in r²SCAN+rVV10 and on the same k-points, another state, with a net moment of 1.0 μB per formula unit, has a gap that is 0.08 eV wider."]}, "run_times": {"relaxation_and_ground_state": ["The learned potential PET-MAD, first guess at the structure, which DFT may not use (71 atoms): 72 s on 4 vCPUs (AMD EPYC).", "r²SCAN+rVV10 single point, 31 runs: from 18 s (71 atoms, 36 k-points, light settings) to 2.1 min (142 atoms, 18 k-points, spin-polarised, light settings) on 16 vCPUs (AMD EPYC), summing to 25 min.", "r²SCAN+rVV10 relaxation, 11 runs (spin-polarised): from 53 s (71 atoms, 60 k-points, 2 steps) to 5.5 min (142 atoms, 18 k-points, 14 steps) on 16 vCPUs (AMD EPYC), summing to 26 min.", "r²SCAN+rVV10 single point with band energies, 2 runs (142 atoms, 32 k-points, spin-polarised): 3.8 min (bands at 66 k-points) and 4.2 min (bands at 88 k-points) on 16 vCPUs (AMD EPYC).", "Together these used 16 vCPU-hours."]}}